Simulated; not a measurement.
{"film": "amorphous In–Ga–Zn oxide (In:Ga:Zn = 4:1:1)", "defect": "one added O", "series": "Added O atoms in amorphous In–Ga–Zn oxide (In:Ga:Zn = 4:1:1), from site to site", "method": "Plane-wave PAW DFT in our DFT code, at the one k-point (¼, ¼, ¼) and at the film's own fixed lattice. r²SCAN found the structures, with the middle of a smooth cutoff at 330 eV in the searches and then at 540 eV. HSE06, DD-PBE0 and HISS are single points at those structures, at 510 eV. DD-PBE0 has 1/ε∞ = 0.257 of exact exchange, by the film's calculated ε∞, and HISS is a double range-separated hybrid. An even number of electrons was relaxed without spin, and then tested for a lower magnetic state in r²SCAN, but in the hybrids only at a peroxide's saddles with a narrow gap. \"HSE06, relaxed\" is no single point, but has each structure converged again in HSE06. At each charge DFT relaxed starting structures about the site. Where a first round of those gave a form of the wanted sort, with an even number of electrons, a learned potential proposed more. The lowest form of that sort was taken, which needn't be the lowest in the cell. Where hops were searched, it then settled, step by step, into any lower minimum that it reaches with its charge kept, either over less than 0.2 eV or, if that minimum is no hop away, by a way no higher than its lowest hop. The film wasn't annealed about it. At −2 the added O is an oxide ion like the rest, and is taken to be the one that is left over when all O are matched to the perfect film's sites by the least movement. At 0 two O are bonded, as a peroxide. The first starts lay within about 3.5 Å of the chosen O, and were followed wherever they relaxed to. The charge −1, which has one hole within 4.2 Å of the added O, was searched from their forms. A single hole counts as trapped if two atoms have at least 0.45 of its spin in r²SCAN, by Hirshfeld's moments. r²SCAN tends to spread a hole, and to distort the film too little about it. It may find none where a hybrid would, and the hybrids' single points may bind one too weakly. That, or a missed form, would make the correlation energy U too low. So a hole was also relaxed in HSE06 directly, with the metals pushed back from one O near the defect, and the spin set there. It began from r²SCAN's lowest minimum, or from the form with no hole, and r²SCAN's starts may include its result. In \"HSE06, relaxed\", levels and comparisons between sites take the lower of the two forms, unless that hole went over 4.2 Å away. Where it's over 0.1 eV the lower, those comparisons leave out the other methods' values that involve this charge, as a film's means always do. They leave out those values in every method where HSE06's hole didn't stay at the defect, and r²SCAN's lies over 0.2 eV above one that spread or went elsewhere. A formation energy has the Fermi level at the same method's conduction edge, counts O from ½O₂ at rest, and has Kumagai and Oba's correction for a charge's images. A level (q/q′) is the Fermi level at which those charges' lowest forms tie. Unless they say otherwise, levels are counted from the same method's conduction edge in the perfect cell, with its atoms at rest, so a positive one is in the band. The valence edge is that cell's highest filled level, and a level under it means that the holes would rather be in the band. Two charges' forms may lie at different places, and what is calculated from both then includes the energy of that move. The edges are from a 2×2×2 mesh through Γ. Electrons that spread over more than a quarter of the atoms are the band's, and give no value. Atoms' charges and spins, lengths and harmonic wavenumbers are r²SCAN's, the last with all but the defect's own atoms held. A free energy adds the ideal gases, those atoms' modes and an O₂'s spin states, less the chosen O's three modes for each O of the film that those atoms include or replace, and no other change in the film's vibrations or edges. To see whether the glass itself had relaxed, each of r²SCAN's forms was undone and relaxed, which can miss a gain. A form one hop away wasn't, and may include one. It's the end of a hop that was recorded, and others may end lower. In, Ga and Zn count as bonded to O, F or N within 2.65, 2.35 and 2.5 Å, and to Cl within 0.35 more. Two anions are bonded within 2.1 Å, or 2.3 with Cl. A metal's count of O leaves out an added O₂. Its bond to O is broken or made if it passes that length by 0.15 Å on both sides. Coordinates are in Å from the middle of the defect's anions, or from the O that has most of a lone hole, as are a form's distances to the chosen site and to other forms. The film's change leaves out any atom that is added or taken out, with its bonds.", "film's_making": "The film is modelled by 7 cubic, periodic and stoichiometric cells of 174 atoms, with no surface and no hydrogen of their own. A learned potential cooled each from a melt, at 10 K/ps from 1,900 to 700 K, at no pressure. 1 more of this film's cells was dropped for beginning to crystallise. r²SCAN relaxed the cells to zero pressure, though a cube keeps a shear stress of about 1 GPa, and aged them: it put a vacancy (neutral, and +2) or a proton at each O, or a hydride beside each metal atom, relaxed, undid that and relaxed again, and kept any form that was over 0.04 eV lower with no O–O or metal–metal bond. A wider search can still find lower ones. A sputtered or ALD film isn't made so, and its structure may differ.", "known_errors": "At 30 sites of ten such defects in three compositions, r²SCAN's search was repeated with up to twice the starts and other random shakes. Of their 55 forms, 51 kept their energy within 0.05 eV. The other four differed by 0.3 to 0.5 eV (20 to 35% of r²SCAN's mean gap), two each way, so a search can miss a lower form. In cells four times as large, relaxed again in r²SCAN at the lower cutoff and with no new search, 55 formation energies moved by 0.13 eV, and 39 levels by 0.12 (root mean squares; both about 9% of that gap). Those of charged added O, of two holes and of two trapped electrons moved by up to 0.5. At the same structures, 16 r²SCAN levels differed in VASP by 0.04 eV, and 47 formation energies by 0.08 (root mean squares; 3 and 6% of that gap). From each method's conduction edge, 27 two-electron levels of added O, and of N, F or Cl in an O's place, lay on average 0.60 eV higher in r²SCAN than in the RPA with G₀W₀'s edge, and 0.42 higher in HSE06 (20 and 14% of G₀W₀'s gap). DD-PBE0's and HISS's differed from the RPA's by 2 and 4% of it (root mean squares).", "lab_check": "No energy or level of this defect in an amorphous film was compared with a measurement, so those and their trends with composition are unchecked. We found no sound measured energy of a peroxide of In, Ga or Zn. In crystals, the enthalpies of making Li₂O₂, SrO₂ and BaO₂ from their metals' oxides and O₂ were compared with measured ones, at 298 K and with r²SCAN's harmonic modes. HSE06's were too high by 0.29 eV for each added O (a root mean square; 49% of their size), which misses our bar of 0.2 eV, DD-PBE0's by 49%, HISS's by 41% and r²SCAN's by 27%. HSE06's changes between metals were off by 17% of the measured changes, within our bar of 50%. HSE06's gap of amorphous InGaZnO₄ is 21% under measured ones, and DD-PBE0's and HISS's are 8 to 9% over.", "cell": {"atoms": "In48 Ga12 Zn12 O102", "side_Å": 13.05, "film's_density_g/cm³": 6.37}, "site": "cell 4, site 133, an O that was chosen at random, apart from its cell's others", "cell's_gap_eV": {"r²SCAN": 1.27, "HSE06": 2.29, "DD-PBE0": 3.04, "HISS": 3.21, "HSE06, relaxed": 2.35}, "calculated_static_permittivity_in_the_correction": 14.0, "charges": [{"charge": "0", "starting_structures": "48", "it_is": "a peroxide ion", "bonds": ["O–O at 1.495 Å"], "its_anions": [{"atom": "O", "its_metals_(and_how_many_O_each_has)": "In at 2.32 Å (6 O), In at 2.35 Å (6 O), Zn at 2.49 Å (5 O)", "Bader_charge_e": -0.7}, {"atom": "O", "its_metals_(and_how_many_O_each_has)": "In at 2.24 Å (6 O), In at 2.27 Å (6 O), In at 2.62 Å (6 O)", "Bader_charge_e": -0.74}], "from_the_chosen_site_Å": 2.63, "film's_change": {"furthest_move": "Zn by 0.74 Å", "move_over_0.5_Å": "1 Zn and 1 O", "bonds_broken": "2 Zn–O", "bonds_made": "1 Zn–O"}, "atoms_within_3.5_Å_xyz": "O 0.42 0.21 0.58; O -0.42 -0.21 -0.58; In -1.78 -1.82 0.27; In 0.93 -0.42 -2.35; O -2.29 -0.03 1.38; In -0.84 1.30 2.19; In -0.65 2.32 -1.20; Zn 2.56 1.23 -0.21; In 1.33 -1.13 2.28; O -0.44 -2.34 1.90; Zn -2.96 0.71 -0.24; O -1.48 2.60 0.64; O 2.78 -0.46 -1.32; O 1.39 2.78 -0.28; O 0.72 1.70 -2.61; O 2.95 0.10 1.44; O 2.16 -2.56 0.93", "its_own_atoms'_wavenumbers_cm⁻¹": [836, 460, 338, 307, 234, 220], "formation_energy_eV": {"r²SCAN": 0.32, "HSE06": 0.51, "DD-PBE0": 0.51, "HISS": 0.47, "HSE06, relaxed": 0.5}, "to_add_for_a_free_energy_eV": {"against": "0.2 bar of O₂"}}, {"charge": "−1", "starting_structures": "15, of which 2 trapped their charge on other atoms and 2 spread the hole over many atoms", "its_anions": [{"atom": "O", "its_metals_(and_how_many_O_each_has)": "In at 2.18 Å (6 O), In at 2.21 Å (6 O), Zn at 2.29 Å (5 O)", "Bader_charge_e": -0.94, "spin": 0.59}], "atoms_with_at_least_0.1_of_the_hole's_spin": [{"atom": "O", "its_metals_(and_how_many_O_each_has)": "In at 2.18 Å (6 O), In at 2.21 Å (6 O), Zn at 2.29 Å (5 O)", "Bader_charge_e": -0.94, "spin": 0.59, "is_the_defect's_own_atom": true}, {"atom": "O", "its_metals_(and_how_many_O_each_has)": "In at 2.13 Å (6 O), In at 2.16 Å (6 O), Zn at 2.31 Å (4 O), In at 2.41 Å (6 O)", "Bader_charge_e": -1.12, "spin": 0.32, "from_the_first_Å": 2.29, "is_the_defect's_own_atom": false}], "from_the_chosen_site_Å": 2.88, "film's_change": {"furthest_move": "Zn by 0.69 Å", "move_over_0.5_Å": "1 Zn and 1 O", "bonds_broken": "1 Zn–O", "bonds_made": "1 Zn–O"}, "atoms_within_3.5_Å_xyz": "O 0.00 0.00 0.00; In -1.40 0.93 1.39; In 0.76 -1.44 1.49; Zn 1.91 0.84 -0.95; O -1.37 -0.57 -1.74; O 2.47 -0.28 0.66; O 0.82 2.45 -1.10; In -1.20 1.83 -1.93; O -0.26 -0.27 2.92; O -2.87 -0.39 0.56; O -0.99 -2.68 1.10; O -2.05 2.27 -0.14; O 2.15 -0.82 -2.11; In -2.28 -2.14 -0.57; In 0.25 -0.80 -3.11; O -0.12 2.47 2.18; O 1.60 -2.90 0.15", "formation_energy_eV": {"r²SCAN": 0.14, "HSE06": 0.39, "DD-PBE0": 0.06, "HISS": -0.08, "HSE06, relaxed": 0.36}, "of_which_the_images'_correction_in_r²SCAN_eV": 0.09, "the_hole_as_it_relaxed_in_HSE06_directly,_with_that_method's_lengths_and_spins": {"its_anions": [{"atom": "O", "its_metals_(and_how_many_O_each_has)": "In at 2.17 Å (6 O), In at 2.21 Å (6 O), Zn at 2.34 Å (5 O)", "spin": 0.67}], "atoms_with_at_least_0.1_of_the_hole's_spin": [{"atom": "O", "its_metals_(and_how_many_O_each_has)": "In at 2.17 Å (6 O), In at 2.21 Å (6 O), Zn at 2.34 Å (5 O)", "spin": 0.67, "is_the_defect's_own_atom": true}, {"atom": "O", "its_metals_(and_how_many_O_each_has)": "In at 2.13 Å (6 O), In at 2.15 Å (6 O), Zn at 2.31 Å (4 O), In at 2.40 Å (6 O)", "spin": 0.26, "from_the_first_Å": 2.28, "is_the_defect's_own_atom": false}], "from_the_chosen_site_Å": 2.87, "from_the_other_charges'_forms_Å": {"0": 1.1, "−2": 6.9}, "film's_change": {"furthest_move": "Zn by 0.69 Å", "move_over_0.5_Å": "1 Zn and 1 O", "bonds_broken": "1 Zn–O", "bonds_made": "1 Zn–O"}, "formation_energy_eV": {"HSE06, relaxed": 0.36}}}, {"charge": "−2", "starting_structures": "39", "it_is": "an oxide ion", "its_anions": [{"atom": "O", "its_metals_(and_how_many_O_each_has)": "Ga at 1.91 Å (5 O), In at 2.10 Å (6 O), In at 2.20 Å (6 O)", "Bader_charge_e": -1.32}], "from_the_chosen_site_Å": 6.04, "film's_change": {"furthest_move": "O by 1.25 Å", "move_over_0.5_Å": "5 O, 2 In, 2 Zn and 1 Ga", "bonds_broken": "5 In–O and 3 Zn–O", "bonds_made": "4 In–O and 2 Zn–O"}, "atoms_within_3.5_Å_xyz": "O 0.00 0.00 0.00; Ga -1.81 0.61 -0.17; In 0.06 -0.73 -1.97; In 1.81 0.66 1.05; Ga -0.49 -1.06 2.05; O 1.35 -1.48 1.55; O -2.17 -0.07 1.53; O -2.10 -0.98 -1.32; O 0.23 0.76 2.61; O -1.25 2.43 0.35; O 0.07 1.35 -2.42; O -0.04 -2.77 -1.29; O 2.10 2.30 -0.25; O 2.09 -0.49 -2.53; O -1.21 -2.74 1.50; In 0.35 3.32 -0.66; In 1.40 -3.13 0.15", "its_own_atoms'_wavenumbers_cm⁻¹": [567, 514, 315], "highest_filled_Kohn–Sham_level,_where_it's_over_the_valence_edge_and_lies_at_the_defect,_from_the_conduction_edge_eV": {"HSE06, relaxed": -1.97}, "formation_energy_eV": {"r²SCAN": -0.58, "HSE06": -0.76, "DD-PBE0": -1.44, "HISS": -1.88, "HSE06, relaxed": -0.86}, "of_which_the_images'_correction_in_r²SCAN_eV": 0.27, "to_add_for_a_free_energy_eV": {"against": "0.2 bar of O₂"}}], "between_the_charges'_forms_in_r²SCAN_Å": {"0 and −1": 1.0, "0 and −2": 7.2, "−1 and −2": 6.9}, "levels_from_the_conduction_edge_eV": {"(0/−2)": {"r²SCAN": -0.45, "HSE06": -0.64, "DD-PBE0": -0.97, "HISS": -1.17, "HSE06, relaxed": -0.68}, "(0/−1)": {"r²SCAN": -0.18, "HSE06": -0.12, "DD-PBE0": -0.45, "HISS": -0.54, "HSE06, relaxed": -0.15}, "(−1/−2)": {"r²SCAN": -0.73, "HSE06": -1.16, "DD-PBE0": -1.5, "HISS": -1.8, "HSE06, relaxed": -1.21}}, "those_levels_over_the_valence_edge_eV": {"(0/−2)": {"r²SCAN": 0.82, "HSE06": 1.65, "DD-PBE0": 2.07, "HISS": 2.04, "HSE06, relaxed": 1.67}, "(0/−1)": {"r²SCAN": 1.1, "HSE06": 2.17, "DD-PBE0": 2.59, "HISS": 2.67, "HSE06, relaxed": 2.2}, "(−1/−2)": {"r²SCAN": 0.55, "HSE06": 1.13, "DD-PBE0": 1.55, "HISS": 1.41, "HSE06, relaxed": 1.13}}, "correlation_energy_U,_the_second_electron's_level_less_the_first's_eV": {"r²SCAN": -0.55, "HSE06": -1.04, "DD-PBE0": -1.05, "HISS": -1.26, "HSE06, relaxed": -1.07}, "stablest_of_these_charges_at_the_conduction_edge,_before_any_hop": {"r²SCAN": "−2", "HSE06": "−2", "DD-PBE0": "−2", "HISS": "−2", "HSE06, relaxed": "−2"}, "those_methods_agree_on_it": true, "notes": ["At charge −2, this is the form into which it settled while its hops were searched, 0.18 eV under the first search's lowest in r²SCAN.", "At charge 0, the film doesn't go back once the defect is undone, but in r²SCAN stays 0.07 eV over where it began.", "At charge −1, the film doesn't go back once the defect is undone, but in r²SCAN stays 0.07 eV over where it began.", "At charge −2, the film doesn't go back once the defect is undone, but in r²SCAN stays 0.11 eV over where it began."], "note_on_the_runs": "A run of rough relaxations has up to four, with the time of all and the steps of the longest.", "run_times": ["rough r²SCAN relaxations of a search, in our DFT code, 45 runs (174 to 175 atoms): 201 to 2,059 s each on 4 vCPUs (AMD EPYC, Intel Xeon).", "relaxations with a learned potential, and not DFT, 2 runs (175 atoms): 5 to 6 s each on one shared H100.", "r²SCAN relaxation and single point, in our DFT code, 8 runs (174 to 175 atoms): 213 to 788 s each on 8 vCPUs (AMD EPYC, Intel Xeon).", "single points in HSE06, DD-PBE0, HISS, with the search for lower states, in our DFT code, 4 runs (175 atoms): 47 to 119 s each on one H100.", "HSE06 relaxation and single point, in our DFT code, 5 runs (175 atoms): 24 to 70 s each on one H100.", "r²SCAN force constants by finite differences, in our DFT code, 4 runs (174 to 175 atoms): 197 to 355 s each on 8 vCPUs (AMD EPYC).", "the molecule O₂ in each method, in our DFT code (2 atoms): 58 s on one H200.", "rough r²SCAN relaxations of a search, in our DFT code (174 atoms): 46 s on 8 vCPUs (AMD EPYC).", "r²SCAN relaxation and single point, in our DFT code (174 atoms): 15 s on one H200.", "single points in HSE06, DD-PBE0, HISS, with the search for lower states, in our DFT code (174 atoms): 40 s on one H200.", "HSE06 relaxation and single point, in our DFT code (174 atoms): 21 s on one H200.", "single points in r²SCAN, HSE06, DD-PBE0, HISS, with the search for lower states, in our DFT code (174 atoms): 136 s on one H200.", "single points in HSE06, with the search for lower states, in our DFT code (174 atoms): 38 s on one H200."]}